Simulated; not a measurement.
{"formula": "CuHg(SeO3)2", "space_group": "P2_1/c", "property": "the band gap in the modified Becke–Johnson potential, a semilocal stand-in for a hybrid", "method": {"name": "the mBJ potential, starting from the crystal as relaxed in r²SCAN", "program": "VASP 6.6.1", "in_general": "Tran and Blaha's potential (2009) is made for gaps. It is self-consistent on the ground state's structure and magnetic order, without spin–orbit coupling. In our tests against measured gaps, it erred by 0.2 eV without bias for 29 common s–p semiconductors, where r²SCAN was 0.55 too low. mBJ averaged 0.7 too low for wide-gap insulators, 0.4 for empty d shells and 1.3 for copper(I). Open d shells can be far off. VASP gives the potential and its levels, and our own scripts find the band edges."}, "structure": {"cell": {"a": 7.568, "b": 10.494, "c": 7.494, "beta": 94.72}, "sites": [["Cu", "4e", 0.1837, 0.0845, 0.4796], ["Hg", "4e", 0.2402, 0.0576, 0.0111], ["Se", "4e", 0.0673, 0.7188, 0.7452], ["Se", "4e", 0.4487, 0.6051, 0.1876], ["O", "4e", 0.0376, 0.6215, 0.922], ["O", "4e", 0.0458, 0.6132, 0.5692], ["O", "4e", 0.1356, 0.2087, 0.285], ["O", "4e", 0.2895, 0.0111, 0.7033], ["O", "4e", 0.367, 0.014, 0.3427], ["O", "4e", 0.4916, 0.6358, 0.4102]], "relaxed_in": "r²SCAN", "starting_structure": "a measured one from the Crystallography Open Database"}, "values": {"band_gap_in_mBJ_in_eV": null, "excess_of_the_least_direct_gap_over_the_band_gap_in_mBJ_in_eV": null}, "notes_on_the_results": {"notes": ["Band gap in mBJ, by VASP, on the structure and in the magnetic order that r²SCAN gave: not settled, since the electrons did not reach self-consistency."]}, "run_times": {"this_calculation": ["VASP, mBJ ground state and band-edge search, including its r²SCAN start, with its SCF unconverged (80 atoms, 12 k-points, spin-polarised): 4.0 h on 60 vCPUs (Intel Xeon)."]}}